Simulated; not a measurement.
{"formula": "CaPtGaSn", "space_group": "C2/m", "property": "orbital make-up of the electronic states", "method": {"name": "r²SCAN, with Löwdin's projections of the states", "program": "our DFT code", "known_error": "In our tests on 61 crystals, our DFT code and VASP agreed within 0.05 eV on a centre and 1 point on a share nine times in ten, but another choice of orbitals often changes a share by 10 to 60% of itself, and typically moves a centre by 0.1 eV, or by 0.3 for an early metal's d and 0.7 for a metal's p."}, "notes": ["Our DFT code projects the states on free atoms' orbitals, made orthogonal by Löwdin's method, and our own script averages over energy, so counts and shares are approximate.", "A shell's centre is the mean energy of the middle 80% of its filled states, over all its element's atoms, and its marks are the means around their 10% and 90% points. Its count includes its share of the bonds, so a formally empty shell has one too.", "Energies are from the Fermi level, and states are counted down to −12 eV, or −17 for Ga 4s, Ga 4p, Sn 5s and Sn 5p. A shell may have gaps between its marks, so its centre is a mean and needn't be a level. Weight in a distant band can pull a mark far out, and the centre too.", "Densities of states are of both spins, and are converged to about 5%, except beside narrow peaks and in dips. Those at the Fermi level are averaged over about 0.1 eV, so beside a steep edge they take in its tail.", "The rest of the states lies in shells that aren't named, such as most elements' outer s, or in no orbital, as between the atoms. Most metals' empty p shells aren't projected on, so their neighbours' counts and shares take in part of that weight.", "The empty d shell of Ca is projected on for the shares, and not for the counts.", "The d shell of Ca is wide enough to take in part of the neighbours' states, so its weight at the Fermi level can be too high.", "These states are calculated without spin–orbit coupling, which would split Pt 5d and Sn 5p."], "structure": {"cell": {"a": 10.66, "b": 4.347, "c": 7.2, "beta": 90.43}, "sites": [["Ca", "4i", 0.0728, 0, 0.2744], ["Pt", "4i", 0.209, 0, 0.7347], ["Ga", "4i", 0.3557, 0, 0.4486], ["Sn", "4i", 0.3604, 0, 0.0505]], "relaxed_in": "r²SCAN", "starting_structure": "a calculated one from the Open Quantum Materials Database"}, "values": {"filled_shells": {"Pt 5d": {"electrons_per_atom": 9.1, "centre_eV": -3.74, "lower_mark_eV": -5.3, "upper_mark_eV": -2.2}, "Ga 4s": {"electrons_per_atom": 1.3, "centre_eV": -6.52, "lower_mark_eV": -9.2, "upper_mark_eV": -2.0}, "Ga 4p": {"electrons_per_atom": 2.4, "centre_eV": -3.06, "lower_mark_eV": -7.2, "upper_mark_eV": -0.6}, "Sn 5s": {"electrons_per_atom": 1.5, "centre_eV": -7.72, "lower_mark_eV": -10.3, "upper_mark_eV": -2.2}, "Sn 5p": {"electrons_per_atom": 2.9, "centre_eV": -3.39, "lower_mark_eV": -7.3, "upper_mark_eV": -0.7}}, "states_at_the_fermi_level_per_eV_per_atom": 0.29, "mean_states_per_eV_per_atom_in_ranges_from_the_fermi_level": {"−1.5 to 0 eV": 0.43, "−0.3 to 0 eV": 0.31, "0 to 0.3 eV": 0.28, "0 to 1.5 eV": 0.3}, "shares_at_the_fermi_level_percent": {"Sn 5p": 25, "Ca 3d": 22, "Ga 4p": 22, "Pt 5d": 14, "Sn 5s": 4, "Ga 4s": 4, "the rest": 9}, "states_at_the_fermi_level_per_eV_per_atom_of_its_element": {"Ca 3d": 0.25, "Pt 5d": 0.16, "Ga 4s": 0.043, "Ga 4p": 0.25, "Sn 5s": 0.049, "Sn 5p": 0.29}}, "ground_state": {"method": "r²SCAN", "program": "our DFT code", "energy_above_hull_meV_per_atom": 10, "magnetic_order": "none"}, "notes_on_the_results": {"notes": ["Within 1.5 eV of the Fermi level the density of states, per eV and atom and averaged over about 0.1 eV, is highest (0.59) at −1.35 eV. Within 1.5 eV of the Fermi level it is lowest (0.27) at +0.10 eV.", "The remaining notes are on the crystal's structure and ground state.", "The crystal lies 10 meV per atom above another structure of this formula, one from OQMD in space group Cmc2_1."]}, "run_times": {"this_property": ["Our DFT code, r²SCAN single point with density of states, 2 runs (8 atoms, 405 k-points, 2,304-point k-mesh for the density of states): 30 to 37 s each on 16 vCPUs (AMD EPYC).", "Of these, the runs added for the analysis of the shells (methods run: r²SCAN) used 8.0 vCPU-minutes.", "Of these, the runs added for the analysis of the Fermi level (methods run: r²SCAN) used 9.9 vCPU-minutes.", "A calculation may also rest on runs that weren't added for it."]}}